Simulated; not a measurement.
{"formula": "LiZr2(PO4)3", "space_group": "R-3c", "property": "orbital make-up of the electronic states", "method": {"name": "r²SCAN, with Löwdin's projections of the states", "program": "our DFT code", "known_error": "In our tests on 61 crystals, our DFT code and VASP agreed within 0.05 eV on a centre and 1 point on a share nine times in ten, but another choice of orbitals often changes a share by 10 to 60% of itself, and typically moves a centre by 0.1 eV, or by 0.3 for an early metal's d and 0.7 for a metal's p."}, "notes": ["Our DFT code projects the states on free atoms' orbitals, made orthogonal by Löwdin's method, and our own script averages over energy, so counts and shares are approximate.", "A shell's centre is the mean energy of the middle 80% of its filled states, over all its element's atoms, and its marks are the means around their 10% and 90% points. Its count includes its share of the bonds, so a formally empty shell has one too.", "What a shell has below the lowest energy that is counted, as in the 2s bands of N, O and F, is left out, so its count can be short.", "Energies are from the valence-band top, and states are counted down to −12 eV. A shell may have gaps between its marks, so its centre is a mean and needn't be a level. Weight in a distant band can pull a mark far out, and the centre too.", "The shares of the highest filled and the lowest empty state are means over any states that are degenerate with them. Those within 0.3 eV can differ, since a flatter band nearby can outweigh that state.", "The rest of the states lies in shells that aren't named, such as most elements' outer s, or in no orbital, as between the atoms. Most metals' empty p shells aren't projected on, so their neighbours' counts and shares take in part of that weight.", "The remaining notes are on the crystal's structure and ground state.", "A real form can lie above another if it is made at high pressure or temperature. DFT can also misrank two forms, as r²SCAN puts rutile above anatase, and hcp Co above bcc.", "The gap in r²SCAN is typically 20 to 30% too narrow, by our tests."], "structure": {"cell": {"a": 8.852, "c": 21.896}, "sites": [["Li", "6b", 0, 0, 0], ["Zr", "12c", 0, 0, 0.1424], ["P", "18e", 0.2941, 0, 0.25], ["O", "36f", 0.0018, 0.1949, 0.307], ["O", "36f", 0.0205, 0.1906, 0.92]], "relaxed_in": "r²SCAN", "starting_structure": "a calculated one from the Materials Project"}, "values": {"filled_shells": {"Zr 4d": {"electrons_per_atom": 1.7, "centre_eV": -3.98, "lower_mark_eV": -7.2, "upper_mark_eV": -1.1}, "P 3p": {"electrons_per_atom": 1.0, "centre_eV": -5.09, "lower_mark_eV": -6.0, "upper_mark_eV": -2.5}, "O 2p": {"electrons_per_atom": 5.0, "centre_eV": -2.75, "lower_mark_eV": -6.2, "upper_mark_eV": -0.6}}, "shares_within_0.3_eV_of_the_valence_band_top_percent": {"O 2p": 99, "the rest": 1}, "shares_within_0.3_eV_of_the_conduction_band_bottom_percent": {"Zr 4d": 81, "O 2p": 8, "P 3p": 4, "the rest": 7}, "shares_of_the_highest_filled_state_percent": {"O 2p": 99, "the rest": 1}, "shares_of_the_lowest_empty_state_percent": {"Zr 4d": 81, "O 2p": 9, "P 3p": 1, "the rest": 8}}, "ground_state": {"method": "r²SCAN", "program": "our DFT code", "energy_above_hull_meV_per_atom": 18, "magnetic_order": "none"}, "notes_on_the_results": {"notes": ["The remaining notes are on the crystal's structure and ground state.", "The crystal lies 18 meV per atom above another structure of this formula, a measured one (COD 1520927) in space group P2_1/c."]}, "run_times": {"this_property": ["Our DFT code, r²SCAN single point with density of states (36 atoms, 4×4×4 k-mesh, 8×8×8 k-mesh for the density of states): 49 s on 16 vCPUs (AMD EPYC)."]}}